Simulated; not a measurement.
{"formula": "Ti2NbGe2", "space_group": "P4/mbm", "property": "optical response and colour of a metal", "method": {"name": "r²SCAN", "program": "dft", "known_error": "In our tests on 21 metals, its reflectance near 633 nm missed the measured one by 4 percentage points in the median, but by 19 to 28 in copper, TiN and AuAl₂, and in an earlier test by 38 in VN."}, "notes": ["The spectrum is that of independent particles, without local fields or spin–orbit coupling. The free electrons' damping isn't calculated, but taken as 0.1 eV. The transitions between bands are smeared by 0.1 eV, and their lifetimes, which would smooth peaks and dips, are left out.", "A reflectance is a flat surface's at normal incidence, and the colour is that of its mirror reflection in daylight. They and ε are means over polarisations. The film is free-standing and has that mean ε, and the sunlight is AM1.5G. The sphere is far smaller than the wavelength, and a value for a range is a mean over photon energy.", "The lowest plasmon is taken as the first energy at which ε₁ rises through zero with an ε₂ under 2, or under 5 if that zero is sharp. The strongest peak of energy loss can lie far higher. Over 8 eV ε₁ often grazes zero, so the plasmon can be many eV wide, and another zero could have counted. Its energy hasn't been tested against measurement."], "structure": {"cell": {"a": 6.821, "c": 3.471}, "sites": [["Ti", "4g", 0.1709, 0.6709, 0], ["Nb", "2b", 0, 0, 0.5], ["Ge", "4h", 0.3694, 0.8694, 0.5]], "relaxed_in": "r²SCAN", "starting_structure": "a calculated one from the Open Quantum Materials Database"}, "values": {"unscreened_plasma_energy_of_free_electrons_eV": 3.38, "least_unscreened_plasma_energy_over_polarisations_eV": 3.17, "polarisation_of_plasmon_and_onset": "along c", "lowest_plasmon_eV": 19.18, "interband_onset_eV": null, "reflectance_percent": {"450 nm": 48, "550 nm": 49, "633 nm": 50, "650 nm": 50}, "permittivity_at_633_nm": {"ε1": 5.0, "ε2": 19}, "interband_ε2": {"0.5 eV": 51, "0.75 eV": 35, "1 eV": 36, "1.25 eV": 30, "1.5 eV": 25, "2 eV": 20, "3 eV": 15, "5 eV": 10}, "colour_CIELAB": {"L*": 76, "a*": 1, "b*": 2, "C*": 2}, "sunlight_absorbed_by_an_opaque_piece_percent": 46, "daylight_through_a_10_nm_film_percent": 24, "width_of_hyperbolic_range_eV": 0.0, "absorption_of_a_small_sphere_in_water_um2_per_um3": {"400 to 700 nm": 14, "700 to 1350 nm": 5.3}, "mean_interband_ε2_from_800_to_2500_nm": 34}, "ground_state": {"method": "r²SCAN", "program": "dft", "energy_above_hull_meV_per_atom": 19, "magnetic_order": "none"}, "notes_on_the_results": {"notes": ["The free electrons' plasma energy is 3.38 eV (3.2 across c and 3.7 along c). The plasmon is given for light polarised along c, where the crystal conducts best. That polarisation's ε₁ first rises through zero at 0.82 eV, but with an ε₂ of 27 that is too damped to count as a plasmon. The lowest zero that is sharp, or has little loss, is the plasmon at 19.18 eV.", "Up to 8 eV, the mean ε₂ of the transitions between bands has a local peak of 14 at 5.6 eV. For light polarised along c, the ε₂ of the transitions between bands is already over 1 at 0.3 eV, the lowest energy that is looked at, so no onset is given. A clear window, in which it stays under 1 just above the plasmon, is looked for only where the plasmon lies under 5 eV.", "The absorption of a small sphere of it in water has no strong, clear peak between 0.5 and 5 eV, but rises to 38 μm² per μm³ by 5 eV. The sphere's plasmon needs ε₁ near −3.5 and a small ε₂.", "From 1.40 eV to 1.74 eV, ε₁ is negative for one polarisation and positive for another, and that is the widest of several such stretches. But to count as hyperbolic it has to be larger in size than ε₂ in both, and no such range is 0.05 eV wide. Within that stretch it comes nearest at 1.60 eV, where ε is −2.4 + 24i across c and 5.6 + 19i along c."]}, "run_times": {"this_property": ["r²SCAN single point with independent-particle optics (10 atoms, 400 k-points, 79 empty bands, k·p interpolation between the k-points): 16 min on 4 vCPUs (AMD EPYC)."]}}